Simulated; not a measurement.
{"formula": "Cu4AuZn8", "space_group": "I4/mmm", "property": "Bader charges", "method": {"name": "r²SCAN, with Bader's analysis of the density", "program": "our DFT code", "known_error": "In our tests on over 100 crystals, our DFT code's and VASP's mean charges of an element differed by 0.01 e in the median, and by about 0.3 e at most, in perchlorates, where our DFT code's match a calculation with all the electrons."}, "notes": ["Sites are numbered by element in the order of the structure's list, and are given only where an element's atoms differ by 0.05 e or more.", "A Bader charge is not an oxidation state: in a salt it's usually smaller, and in an alloy it also counts how the atoms share the space.", "Our own script averages the atoms' charges, and gives any maximum of the density on a bond between two like atoms of a non-metal or metalloid to those atoms.", "Electrons between the atoms, as in an electride, count as an atom's unless the density has a maximum there.", "The values leave out spin–orbit coupling."], "values": {"mean_charges_e": {"Cu": -0.22, "Au": -0.45, "Zn": 0.17}, "charges_of_unlike_sites_e": {"Zn1": 0.19, "Zn2": 0.14}, "mean_basin_volumes_Å3": {"Cu": 12.5, "Au": 21.7, "Zn": 13.2}}, "structure": {"cell": {"a": 8.484, "c": 4.932}, "sites": [["Cu", "8f", 0.25, 0.25, 0.25], ["Au", "2a", 0, 0, 0], ["Zn", "8i", 0.3371, 0, 0], ["Zn", "8j", 0.2847, 0.5, 0]], "relaxed_in": "r²SCAN", "starting_structure": "a calculated one from the Alexandria database"}, "ground_state": {"method": "r²SCAN", "program": "our DFT code", "energy_above_hull_meV_per_atom": 63, "magnetic_order": "none"}, "run_times": {"this_property": ["Our DFT code, r²SCAN single point with Bader charges (13 atoms, 500 k-points): 88 s on 4 vCPUs (Intel Xeon)."]}}